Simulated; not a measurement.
{"formula": "Ca2LaTaO6", "space_group": "C2/m", "property": "refractive index and optical absorption", "method": {"name": "r²SCAN by independent particles, moved to HSE06's gap, without excitons, local fields, phonons or spin–orbit coupling", "program": "dft", "known_error": "In our tests on 54 crystals with direct gaps over 1.2 eV, it missed the refractive index measured below the gap by 3% on average, while Abbe numbers were about a quarter too high, and absorption near the edge was often only half the measured."}, "notes": ["r²SCAN misplaces the f levels of La, so the transitions from or to them are unreliable.", "The onsets share the error of HSE06's gap. In our tests on 35 oxides of early transition metals to which it gave over 4 eV, HSE06's gap was always wider than the measured one, mostly an edge of absorption, by 1.0 eV on average.", "The remaining notes are on the crystal's structure and ground state.", "In a wide-gap oxide of Ti, V, Nb, Ta, Mo or W, the gap in r²SCAN is typically 0 to 15% below the measured edge of absorption, by our tests."], "structure": {"cell": {"a": 9.95, "b": 5.895, "c": 5.799, "beta": 122.85}, "sites": [["Ca", "4i", 0.2468, 0, 0.7098], ["La", "2a", 0, 0, 0], ["Ta", "2d", 0, 0.5, 0.5], ["O", "4i", 0.284, 0, 0.1438], ["O", "8j", 0.0795, 0.2648, 0.356]], "relaxed_in": "r²SCAN", "starting_structure": "a calculated one from the Open Quantum Materials Database"}, "values": {"refractive_index_at_long_wavelengths": 1.97, "electronic_permittivity": 3.9, "refractive_index_at_589_nm": 2.01, "refractive_index_at_589_nm_by_polarisation": {"along b": 2.0, "at 13° from a": 2.0, "at 46° from c": 2.04}, "birefringence_at_long_wavelengths": 0.03, "birefringence_at_589_nm": 0.033, "abbe_number": 35, "onset_of_direct_absorption_at_1_per_μm_eV": 5.37, "onset_above_band_gap_eV": 0.43, "onset_of_direct_absorption_at_10_per_μm_eV": 5.87, "direct_absorption_at_589_nm_per_μm": 0, "efficiency_of_an_ideal_solar_cell_0.5_μm_thick_by_direct_absorption_percent": 0.0}, "ground_state": {"method": "r²SCAN", "program": "dft", "energy_above_hull_meV_per_atom": 107, "magnetic_order": "none"}, "notes_on_the_results": {"notes": ["Every transition is moved up by 0.98 eV, which makes the least direct gap 5.14 eV, as in HSE06. The band gap in HSE06 is 4.94 eV, and without phonons nothing is absorbed between the two.", "The transition across r²SCAN's least direct gap, at Γ, is weak: its Kane energy 2|p|²/m is 0.32 eV, as a mean over polarisations. The first transition at that point whose mean Kane energy is 1 eV or more lies 0.84 eV higher.", "Some polarisation reaches 1 per μm at 5.20 eV, and at 5.71 eV all of them do, a spread of 0.51 eV. The first polarisation lies along b and the last at 18° from c, 90° apart.", "Up to 12 eV, the mean ε₂, smoothed by 0.1 eV, has a peak of 6.2 at 6.9 eV.", "The remaining notes are on the crystal's structure and ground state.", "The crystal lies 107 meV per atom above another structure of this formula, one from the Materials Project in space group Pc."]}, "run_times": {"this_property": ["HSE06 single point with band energies (10 atoms, 48 k-points, bands at 5 k-points): 15 s on 16 vCPUs (Intel Xeon).", "r²SCAN single point with independent-particle optics (10 atoms, 5×5×5 k-mesh, 98 bands, k·p interpolation between the k-points): 70 s on 4 vCPUs (Intel Xeon).", "r²SCAN single point with independent-particle optics (10 atoms, 5×5×5 k-mesh, 1 k-point for the optics, 46 empty bands): 21 s on 4 vCPUs (Intel Xeon).", "Together these used 10 vCPU-minutes."]}}